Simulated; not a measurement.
{"step": "CH3C(O)O* → CH2C(O)O* + H*", "face": "Mo(110)", "about": "Part of a network of reactions for the thermal atomic layer deposition of Mo on itself. The slab was cut from the crystal at rev-vdW-DF2's lattice (a = 3.149 Å), and is 6.7 Å thick, with its lowest 50% of atoms held. In rev-vdW-DF2's tests of this slab with Cl, CO and an adatom, a finer k-mesh than the energies' moved an energy of adsorption by up to 0.03 eV (1.5%), a wider cell (where the site was the same) by 0.02 eV (0.8%), and more held layers by 0.02 eV (0.9%), where the percentages are of those energies' mean size. ", "method": "Plane-wave PAW DFT in our DFT code. rev-vdW-DF2 made the structures and vibrations, from starts that learned potentials proposed, and r²SCAN+rVV10, optB88-vdW and RPBE are single points on those structures. optB88-vdW is close kin to rev-vdW-DF2, so their agreement shows little, and RPBE has no dispersion, so it binds large fragments too weakly. A star marks what is adsorbed. Each fragment is alone in its cell on a clean face, where a film that grows is crowded and rough. Energies are electronic, with no zero-point energy unless they say so. The slab is Mo64, with its lowest 32 atoms held, in a cell of 1.12 nm² by 25 Å, with a dipole correction. Its k-mesh is 2×2 shifted for structures and 3×3 for energies, which are extrapolated from a Gaussian smearing of 0.2 eV. Each energy had a search for lower electronic states. rev-vdW-DF2's also tested for a magnet, and the other methods have spin only where it found one. Wavenumbers are with the slab held still, so by the reduced mass the stretch of a bond to one of its atoms is too low, by up to about half where that atom is much the lighter. Reactants and products are each at their lowest found, and apart, from runs that aren't among those timed here. Atoms count as bonded within 1.22 times the sum of their covalent radii plus 0.1 Å, and hollows of different stacking aren't told apart.", "search": "The learned potential PET-MAD began 18 scans and 40 guesses with the bonds half made, and refined the lowest, which it also tried at 24 other places. Another learned potential climbed from 32 copies of the lowest tops. DFT tried 3 of the lowest paths, and a lower one may exist. Moves between sites and conformers are taken to be faster than the step. One calculator jumped between all these structures, which is the likely cause of any warning on its trajectory's energy.", "known_errors": ["Against 15 barriers of small molecules on Ru, Rh, Ir and NiAl, derived from measurements (three are those of functionals that match molecular beams, one of them RPBE), the mean absolute error was 0.41 eV (46% of the mean size) in rev-vdW-DF2, 0.50 (55%) in r²SCAN+rVV10, 0.35 (39%) in optB88-vdW and 0.16 (18%) in RPBE. On average rev-vdW-DF2 put the 7 from the gas 0.56 eV (77%) too low, the 5 splittings on the surface 0.29 eV (31%) too low and the 3 recombinations 0.28 eV (22%) too high. In rev-vdW-DF2, 29 differences between them of over 0.2 eV (0.87 on average) were 58% off, and 86% had the right sign. So rev-vdW-DF2 missed our pass mark (0.2 eV and 25%, with differences under 50% off and 85% right in sign). RPBE met it. Trends between faces are barely tested. No measured case had a halogen, a precursor or a large ligand, or was on Mo or a silicide.", "A random 162 steps were searched again on PET-MAD alone, about three times as hard and from another seed. In rev-vdW-DF2 its top was over 0.1 eV lower (about 14% of a typical barrier) in 24, and that much higher in 11. Only 10 of the lower ones were converged saddles that lead to the products, and those were at most 0.5 eV lower.", "As a test of the program alone, VASP made r²SCAN+rVV10 single points on the same structures for 1099 steps of smaller fragments without spin. Its barriers differed from our DFT code's by a mean 0.004 eV (0.6% of their mean size), and by at most 0.03."], "outcome": "The top is a saddle that was converged on DFT's forces, with a negative curvature along its mode. DFT relaxations from its two sides gave the structures before and after it. Those could stop at 0.05 eV/Å, so either may be a shelf and no true minimum.", "top_above_the_reactants_eV": {"rev-vdW-DF2": 0.67, "r²SCAN+rVV10": 0.67, "optB88-vdW": 0.75, "RPBE": 0.81, "range": "0.14 eV, 19% of their mean size (0.08 eV without RPBE)"}, "reaction_energy_eV": {"rev-vdW-DF2": -0.21, "r²SCAN+rVV10": -0.31, "optB88-vdW": -0.19, "RPBE": -0.08, "range": "0.23 eV, 116% of their mean size (0.12 eV without RPBE)", "signs": "agree"}, "rates": {"about": "By transition-state theory, at kT/h over the highest in free energy of the top and the two sides, with no tunnelling, diffusion or count of equivalent paths. Where two fragments meet, a constant is per site, and is to be multiplied by both coverages. The adsorbate's atoms vibrate harmonically on a rigid slab, with imaginary modes and those under 50 cm⁻¹ raised to that, which understates the entropy of what is loosely bound.", "°C": [200, 300, 400], "forward": {"rev-vdW-DF2_zero_point_change_to_the_top_eV": -0.16, "rev-vdW-DF2_prefactor_over_the_top_at_300_°C_per_s": "3.5e+12", "log10_rate_constant_per_s": {"rev-vdW-DF2": [7.0, 8.0, 8.7], "r²SCAN+rVV10": [7.0, 8.0, 8.7], "optB88-vdW": [6.2, 7.4, 8.2], "RPBE": [5.5, 6.8, 7.7], "range": [1.5, 1.2, 1.0], "range_without_RPBE": [0.8, 0.6, 0.5]}}, "backward": {"rev-vdW-DF2_zero_point_change_to_the_top_eV": -0.03, "rev-vdW-DF2_prefactor_over_the_top_at_300_°C_per_s": "7.4e+12", "log10_rate_constant_per_s": {"rev-vdW-DF2": [3.7, 5.3, 6.5], "r²SCAN+rVV10": [2.7, 4.5, 5.8], "optB88-vdW": [3.1, 4.8, 6.1], "RPBE": [3.6, 5.3, 6.5], "range": [1.0, 0.8, 0.7], "range_without_RPBE": [1.0, 0.8, 0.7]}}}, "in_rev-vdW-DF2": {"apart": {"CH3C(O)O*": "C to 2 Mo; O to 2 Mo (×2)", "CH2C(O)O*": "C to 1 Mo; C to 2 Mo; O to 2 Mo (×2)", "H*": "H to 3 Mo"}, "along_the_path": {"before": {"eV_against_the_top_on_the_structures_mesh": -0.56, "parting_C1–H3_Å": 1.1, "bonded": "C to 2 Mo; O to 2 Mo (×2)"}, "top": {"eV_against_the_top_on_the_structures_mesh": 0.0, "parting_C1–H3_Å": 1.49, "bonded": "C to 1 Mo; H to 1 Mo; C to 2 Mo; O to 2 Mo (×2)"}, "after": {"eV_against_the_top_on_the_structures_mesh": -0.79, "parting_C1–H3_Å": 2.56, "bonded": "C to 1 Mo; H to 3 Mo; C to 2 Mo; O to 2 Mo (×2)"}}, "at_the_top": {"bonds_to_the_slab_Å": {"C1–Mo(s)": [2.4], "H3–Mo(s)": [1.83], "C5–Mo(s)": [2.32, 2.5], "O6–Mo(s)": [2.14, 2.22], "O7–Mo(s)": [2.13, 2.27]}, "own_bonds_Å": {"C1–H2": 1.09, "C1–H4": 1.09, "C1–C5": 1.43, "C5–O6": 1.38, "C5–O7": 1.38}, "bader_charge_e": -1.41, "bader_charges_e": {"C1": -0.1, "H2": 0.07, "H3": -0.15, "H4": 0.07, "C5": 0.86, "O6": -1.08, "O7": -1.08}, "work_function_eV": {"clean": 4.84, "with_it": 4.55}, "d_band_centre_of_the_bonded_atoms_when_clean_eV": -0.21, "largest_move_of_a_slab_atom_Å": 0.15, "wavenumbers_cm-1": "1014i 144 168 216 278 334 372 415 460 536 619 787 845 946 1041 1136 1281 1388 1638 3010 3103", "structure_Å": "C1 0.00 0.00 2.47; H2 -0.97 0.21 2.92; H3 -0.24 -1.17 1.57; H4 0.66 -0.63 3.08; C5 0.65 1.11 1.84; O6 2.03 1.14 1.73; O7 0.15 2.39 1.78; Mo(s) -0.25 -0.10 0.08; Mo(s) 1.66 2.59 0.09; Mo(s) 2.67 -0.05 0.07; Mo(s) -1.14 2.62 0.09"}}, "run_times": ["a search for a fragment's poses with the learned potential PET-MAD (71 atoms): 276 s on 16 vCPUs (AMD EPYC).", "a search for a step's saddles with the learned potential PET-MAD (71 atoms): 766 s on 16 vCPUs (AMD EPYC).", "rev-vdW-DF2 search for a saddle and its ends in our DFT code, with the learned potential PET-MAD choosing the steps (71 atoms): 1,090 s on 16 vCPUs (AMD EPYC).", "rev-vdW-DF2 relaxation of a slab in our DFT code (64 atoms): 29 s on 16 vCPUs (AMD EPYC).", "rev-vdW-DF2 single point on a slab in our DFT code, with a search for lower electronic states, 3 runs (64 to 71 atoms): 20 to 382 s each on 16 vCPUs (AMD EPYC).", "r²SCAN+rVV10 single point on a slab in our DFT code, with a search for lower electronic states, 2 runs (64 to 71 atoms): 166 to 183 s each on 16 vCPUs (AMD EPYC).", "optB88-vdW single point on a slab in our DFT code, with a search for lower electronic states, 2 runs (64 to 71 atoms): 41 to 73 s each on 16 vCPUs (AMD EPYC).", "RPBE single point on a slab in our DFT code, with a search for lower electronic states, 2 runs (64 to 71 atoms): 45 to 51 s each on 16 vCPUs (AMD EPYC).", "searches for saddles and their ends with a learned potential, and not DFT (71 atoms): 14 s on one shared H100.", "rev-vdW-DF2 force constants of an adsorbate by finite differences in our DFT code, 2 runs (71 atoms): 389 to 433 s each on 16 vCPUs (AMD EPYC)."]}